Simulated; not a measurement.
{"series": "Binding of C₂H₃O₂⁻, to give Ru(II) with n × acetate, at a net charge of +2 − n", "what_changes": "the number of ligands, n", "about": "These values are gathered from the members' own records, and the series may have further members that aren't given here. A pair of members is compared in the methods that have both. The methods disagree on it if two put it in opposite orders, each by more than any stated margin, and it's otherwise too close to tell if one is within that margin. Signs are counted likewise. A percentage is null where the mean size is within the margin. Agreement between methods doesn't show that they're right.", "quantities": [{"quantity": "log₁₀ K of binding, with 12 outer waters", "methods_and_checks": ["Single points in def2-TZVPD and SMD water, with any CCSD(T) in a local approximation (DLPNO) and near its basis limit, on B3LYP-D4's structures and vibrations of the lowest forms that a learned potential proposed, at 25 °C. Any CCSD(T) has ωB97M-V's outer waters. All methods share their arrangements, which scatter by about 6 kJ/mol a solute, so small differences between members may be chance. Against 553 binding constants that were measured, or follow from measured constants, ωB97M-V's values with 12 outer waters were 2.5 powers of ten off on average (50% of their mean size), with a mean error of +1.8. The other methods' average misses were: PBE0-D3(BJ) 3.3, r²SCAN-D4 2.9, CCSD(T) 2.5 (on 131). Between like-charged cases that differ only in the ion or the ligand, the 2741 changes were off by 67% of their measured mean size, and 92% of the 1754 of a power of ten or more had the right sign. Within one oxidation state, the 2708 changes were off by 67% of their measured mean size, and 92% of the 1736 of a power of ten or more had the right sign. The check of ωB97M-V, whose marks were 2 powers of ten, 50% and 85%, was missed."], "members": [{"member": "n = 1", "note": "[Ru(H₂O)₆]²⁺ + C₂H₃O₂⁻ ⇌ [Ru(C₂H₃O₂)(H₂O)₅]⁺ + H₂O. Its record lists a doubt.", "ωB97M-V": 2.8, "PBE0-D3(BJ)": 4.2, "r²SCAN-D4": 4.1, "CCSD(T)": 3.3}, {"member": "n = 2", "note": "[Ru(C₂H₃O₂)(H₂O)₅]⁺ + C₂H₃O₂⁻ ⇌ [Ru(C₂H₃O₂)₂(H₂O)₄] + H₂O.", "ωB97M-V": 4.4, "PBE0-D3(BJ)": 4.5, "r²SCAN-D4": 4.9, "CCSD(T)": 5.2}], "agreement": {"margin": 0.5, "all methods": {"on_each_member's_sign": {"agree": 2, "disagree": 0}, "on_each_pair's_order": {"agree": 0, "disagree": 0, "too_close_to_tell": 1}}, "PBE0-D3(BJ) against ωB97M-V": {"on_each_member's_sign": {"agree": 2, "disagree": 0}, "on_each_pair's_order": {"agree": 0, "disagree": 0, "too_close_to_tell": 1}, "mean_difference": 0.75, "mean_absolute_difference_as_percent_of_the_mean_size": 20.8, "mean_absolute_difference_in_changes_between_members_as_percent_of_their_mean_size": 81.3}, "r²SCAN-D4 against ωB97M-V": {"on_each_member's_sign": {"agree": 2, "disagree": 0}, "on_each_pair's_order": {"agree": 1, "disagree": 0}, "mean_difference": 0.9, "mean_absolute_difference_as_percent_of_the_mean_size": 25.0, "mean_absolute_difference_in_changes_between_members_as_percent_of_their_mean_size": 50.0}, "CCSD(T) against ωB97M-V": {"on_each_member's_sign": {"agree": 2, "disagree": 0}, "on_each_pair's_order": {"agree": 1, "disagree": 0}, "mean_difference": 0.65, "mean_absolute_difference_as_percent_of_the_mean_size": 18.1, "mean_absolute_difference_in_changes_between_members_as_percent_of_their_mean_size": 18.7}}}, {"quantity": "log₁₀ K of binding, with no outer waters", "methods_and_checks": ["Single points in def2-TZVPD and SMD water, with any CCSD(T) in a local approximation (DLPNO) and near its basis limit, on B3LYP-D4's structures and vibrations of the lowest forms that a learned potential proposed, at 25 °C. Each species' form was chosen by ωB97M-V, allowing for outer waters, and so needn't be its lowest without them, or in another method. Against 553 binding constants that were measured, or follow from measured constants, ωB97M-V's values with no outer waters were 9.3 powers of ten off on average (185% of their mean size), with a mean error of +9.3. The other methods' average misses were: PBE0-D3(BJ) 10.0, r²SCAN-D4 10.1, LC-ωPBE-D3(BJ) 10.4, CCSD(T) 9.1 (on 188). Between like-charged cases that differ only in the ion or the ligand, the 2741 changes were off by 121% of their measured mean size, and 93% of the 1754 of a power of ten or more had the right sign. Within one oxidation state, the 2708 changes were off by 120% of their measured mean size, and 93% of the 1736 of a power of ten or more had the right sign. The check of ωB97M-V, whose marks were 2 powers of ten, 50% and 85%, was missed."], "members": [{"member": "n = 1", "note": "[Ru(H₂O)₆]²⁺ + C₂H₃O₂⁻ ⇌ [Ru(C₂H₃O₂)(H₂O)₅]⁺ + H₂O. Its record lists a doubt.", "ωB97M-V": 8.3, "PBE0-D3(BJ)": 8.8, "r²SCAN-D4": 10.1, "LC-ωPBE-D3(BJ)": 8.0, "CCSD(T)": 8.8}, {"member": "n = 2", "note": "[Ru(C₂H₃O₂)(H₂O)₅]⁺ + C₂H₃O₂⁻ ⇌ [Ru(C₂H₃O₂)₂(H₂O)₄] + H₂O.", "ωB97M-V": 7.6, "PBE0-D3(BJ)": 9.0, "r²SCAN-D4": 10.3, "LC-ωPBE-D3(BJ)": 8.0, "CCSD(T)": 8.4}], "agreement": {"margin": 0.5, "all methods": {"on_each_member's_sign": {"agree": 2, "disagree": 0}, "on_each_pair's_order": {"agree": 0, "disagree": 0, "too_close_to_tell": 1}}, "PBE0-D3(BJ) against ωB97M-V": {"on_each_member's_sign": {"agree": 2, "disagree": 0}, "on_each_pair's_order": {"agree": 0, "disagree": 0, "too_close_to_tell": 1}, "mean_difference": 0.95, "mean_absolute_difference_as_percent_of_the_mean_size": 11.9, "mean_absolute_difference_in_changes_between_members_as_percent_of_their_mean_size": 128.6}, "r²SCAN-D4 against ωB97M-V": {"on_each_member's_sign": {"agree": 2, "disagree": 0}, "on_each_pair's_order": {"agree": 0, "disagree": 0, "too_close_to_tell": 1}, "mean_difference": 2.25, "mean_absolute_difference_as_percent_of_the_mean_size": 28.3, "mean_absolute_difference_in_changes_between_members_as_percent_of_their_mean_size": 128.6}, "LC-ωPBE-D3(BJ) against ωB97M-V": {"on_each_member's_sign": {"agree": 2, "disagree": 0}, "on_each_pair's_order": {"agree": 0, "disagree": 0, "too_close_to_tell": 1}, "mean_difference": 0.05, "mean_absolute_difference_as_percent_of_the_mean_size": 4.4, "mean_absolute_difference_in_changes_between_members_as_percent_of_their_mean_size": 100.0}, "CCSD(T) against ωB97M-V": {"on_each_member's_sign": {"agree": 2, "disagree": 0}, "on_each_pair's_order": {"agree": 0, "disagree": 0, "too_close_to_tell": 1}, "mean_difference": 0.65, "mean_absolute_difference_as_percent_of_the_mean_size": 8.2, "mean_absolute_difference_in_changes_between_members_as_percent_of_their_mean_size": 42.9}}}, {"quantity": "the product's shortest bond from the centre to that ligand, in Å", "methods_and_checks": ["B3LYP-D4 in C-PCM water, with no outer waters. Each species' form was chosen by ωB97M-V, allowing for outer waters, and so needn't be its lowest without them, or in another method."], "members": [{"member": "n = 1", "note": "In [Ru(C₂H₃O₂)(H₂O)₅]⁺.", "B3LYP-D4": 2.086}, {"member": "n = 2", "note": "In [Ru(C₂H₃O₂)₂(H₂O)₄].", "B3LYP-D4": 2.088}]}]}